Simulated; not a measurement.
{"formula": "Ti4Sb", "space_group": "Imma", "property": "relaxed structure and formation energy", "method": {"name": "r²SCAN", "program": "dft", "known_error": "On compounds other than oxides and halides in our tests, it missed measured formation enthalpies by 0.06 eV per atom and volumes by 1.6% on average. Its competing phases and elements may have used any of our builds. Put on one zero, their energies agreed within 0.13 meV per atom in nine of ten, but about one magnetic run in fifty ended in another state."}, "notes": ["A learned potential took the relaxation's first steps, and DFT finished it. No distortion of lower symmetry was looked for, except any that an order of spins or orbitals brings, so the crystal may be unstable against one.", "The values with spin–orbit coupling rest on a further run, with no atom moved and the spins started along c. All the others leave it out.", "The hull is built from a list of measured and predicted phases of these elements, in the same method. Most of those were relaxed by a learned potential and then loosely by DFT, which in a few left the potential's cell as it was.", "In our tests the cohesive energies of 22 transition metals missed by 0.4 eV per atom on average, and a compound carries its elements' errors in proportion.", "The states at the Fermi level are averaged over about 0.1 eV.", "A label such as Ti1 counts that element's sites, in the structure's order.", "The formation energy is relative to ω-Ti (lower in r²SCAN than its usual form) and rhombohedral Sb.", "Our list of phases has no other structure of this formula, so none was compared.", "r²SCAN can give a metal moments that are too large, or that the real one lacks, and can choose the wrong order."], "caution": "Some of these results are doubtful; see the notes after them.", "values": {"formation_energy_eV_per_atom": -0.287, "energy_above_hull_meV_per_atom": 68, "cohesive_energy_eV_per_atom": 4.54, "band_gap_eV": 0.0, "states_at_fermi_level_per_eV_per_atom": 0.75, "unenhanced_sommerfeld_coefficient_mJ_per_K2_per_mol_of_atoms": 1.77, "density_g_per_cm3": 5.95, "volume_Å3_per_atom": 17.47, "magnetic_order": "ferrimagnetic", "kind_of_order_is_decided_in_this_method": false, "net_moment_μB_per_formula_unit": 1.07, "formation_energy_with_spin_orbit_eV_per_atom": -0.285, "band_gap_with_spin_orbit_eV": 0.0, "states_at_fermi_level_with_spin_orbit_per_eV_per_atom": 0.76, "dimensions_of_bonding": 3, "is_polar": false, "nearest_neighbours_Å": {"Ti–Ti": 2.66, "Ti–Sb": 2.79}, "neighbours": {"Ti1": "8 Ti (2 at 2.68, 2 at 2.79 and 4 at 3.03 Å) and 4 Sb at 3.09 Å [cuboctahedron]", "Ti2": "3 Sb (2 at 2.79 and 1 at 2.88 Å) and 10 Ti (4 at 2.97, 2 at 3.01 and 4 at 3.03 Å)", "Ti3": "8 Ti at 2.66 to 3.01 Å and 3 Sb (1 at 2.97 and 2 at 2.98 Å)", "Sb": "13 Ti at 2.79 to 3.09 Å"}, "lowest_mixture_of_other_formulas": [{"formula": "Ti3Sb", "space_group": "Pm-3n", "share_of_atoms": 0.8, "formation_energy_eV_per_atom": -0.444, "structure_is_from": "the Materials Project"}, {"formula": "Ti", "share_of_atoms": 0.2}], "energy_above_that_mixture_meV_per_atom": 68}, "structure": {"cell": {"a": 4.624, "b": 5.585, "c": 13.53}, "sites": [["Ti", "4a", 0, 0, 0], ["Ti", "4e", 0, 0.25, 0.3979], ["Ti", "8h", 0, 0.0121, 0.198], ["Sb", "4e", 0, 0.25, 0.6108]], "relaxed_in": "r²SCAN", "before_relaxation": {"source": "a calculated one from the Alexandria database", "space_group": "Imma", "cell": {"a": 4.611, "b": 5.562, "c": 13.656}, "sites": [["Ti", "4a", 0, 0, 0], ["Ti", "4e", 0, 0.25, 0.3992], ["Ti", "8h", 0, 0.0124, 0.1981], ["Sb", "4e", 0, 0.25, 0.6105]]}}, "notes_on_the_results": {"notes": ["The magnetic order is undecided, since the lowest states are too close to rank with confidence."]}, "run_times": {"relaxation_and_ground_state": ["The learned potential PET-MAD, first guess at the structure, which DFT may not use (10 atoms): 12 s on 4 vCPUs (AMD EPYC).", "r²SCAN single point, 2 runs (10 atoms, spin-polarised): 31 s (48 k-points) and 58 s (240 k-points, light settings) on 4 vCPUs (AMD EPYC).", "r²SCAN single point, 2 runs (10 atoms, 240 k-points, spin-polarised, light settings): 86 to 93 s each on 16 vCPUs (AMD EPYC).", "r²SCAN relaxation, 5 runs (spin-polarised): from 17 s (10 atoms, 240 k-points, 2 steps) to 57 s (20 atoms, 270 k-points, 5 steps) on 16 vCPUs (AMD EPYC), summing to 2.8 min.", "r²SCAN single point, 13 runs (10 atoms): from 8 s (240 k-points, light settings) to 59 s (240 k-points, spin-polarised, light settings) on 4 vCPUs (AMD EPYC), summing to 8.2 min.", "r²SCAN single point, 41 runs (spin-polarised): from 9 s (10 atoms, 240 k-points, light settings) to 38 s (20 atoms, 270 k-points) on 16 vCPUs (AMD EPYC), summing to 15 min.", "r²SCAN single point with band energies (10 atoms, 540 k-points, bands at 220 k-points, spin-polarised): 37 s on 16 vCPUs (AMD EPYC).", "r²SCAN single point with density of states (10 atoms, 128 k-points, 1,024-point k-mesh for the density of states, spin-polarised): 18 s on 16 vCPUs (AMD EPYC).", "r²SCAN+SOC single point with density of states (10 atoms, 128 k-points, 1,024-point k-mesh for the density of states): 59 s on 16 vCPUs (AMD EPYC).", "Together these used 6.8 vCPU-hours."]}}